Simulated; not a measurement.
{"formula": "Sr2ScGaTe5", "space_group": "Cmc2_1", "property": "surface energy and band edges", "of": {"face": "(0 1 0)", "termination": "ScTe, with Te at 0.33 Å beneath it as cut"}, "method": {"name": "r²SCAN+rVV10 on a slab, with HSE06 for the band edges that are marked so", "program": "dft", "known_error": "In our tests on ten faces, ionisation energies were on average 0.4 eV off in HSE06 and 0.8 in r²SCAN, and up to 1.1 and 1.7 too low (MgO), and seven faces' affinities 0.3 and 0.4 eV off on average, and up to 0.9 and 1.2; the surface energy is untested."}, "notes": ["The band edges are the crystal's own, and leave out the face's states in the gap.", "The cut breaks 6.8 Sr–Te (3.38 to 3.61 Å) and 3.4 Sc–Te (2.86 Å) bonds per nm², for the two new faces together.", "The slab is bare and stoichiometric. A learned potential (PET-OMat) chose its cut and starting positions, from which r²SCAN+rVV10 relaxed it, with its middle held. A reconstruction may have been missed.", "The remaining notes are on the crystal's structure and ground state.", "Without spin–orbit coupling, a narrow gap in r²SCAN+rVV10 of a compound of Sb, Te, Hg or Tl can be too wide as well as too narrow.", "With spin–orbit coupling a gap in r²SCAN+rVV10 is usually too narrow, so it needn't be nearer the real one than the gap without."], "structure": {"cell": {"a": 4.292, "b": 19.579, "c": 13.624}, "sites": [["Sr", "4a", 0, 0.1202, 0], ["Sr", "4a", 0, 0.1281, 0.3635], ["Sc", "4a", 0, 0.207, 0.6594], ["Ga", "4a", 0, 0.4388, 0.2514], ["Te", "4a", 0, 0.0488, 0.6376], ["Te", "4a", 0, 0.2923, 0.0162], ["Te", "4a", 0, 0.3093, 0.313], ["Te", "4a", 0, 0.3523, 0.6796], ["Te", "4a", 0, 0.4983, 0.9162]], "relaxed_in": "r²SCAN+rVV10", "starting_structure": "a calculated one from the Alexandria database", "slab": {"atoms": 54, "thickness_A": 29.4, "surface_cell": {"a": 4.29, "b": 13.62, "gamma": 90.0}}}, "values": {"surface_energy_J_per_m2": 0.5, "ionisation_energy_eV": 5.27, "electron_affinity_eV": 4.31, "ionisation_energy_hse06_eV": 5.41, "electron_affinity_hse06_eV": 4.1, "gap_at_face_eV": 0.68, "filled_surface_states_above_valence_top_eV": 0.28, "tensile_surface_stress_averaged_over_directions_N_per_m": 0.6, "outer_atoms_move_out_from_slab_middle_A": {"Sc": -0.37, "Te": 0.1}}, "ground_state": {"method": "r²SCAN+rVV10", "program": "dft", "energy_above_hull_meV_per_atom": 16, "magnetic_order": "none"}, "notes_on_the_results": {"notes": ["The values leave out spin–orbit coupling, which takes the crystal's gap from 0.96 to 0.70 eV, and can move both band edges.", "Another cut of this face gives 0.46 J/m²."]}, "run_times": {"this_property": ["The learned potential PET-OMat, first guess at the structure, which DFT may not use (18 atoms): 9 s on 4 vCPUs (Intel Xeon).", "The learned potential PET-OMat, screening and relaxations of candidate slabs, 4 runs (at most 128 atoms): from 68 s (1 face) to 8.6 min (14 faces) on 16 vCPUs (AMD EPYC), summing to 13 min.", "r²SCAN+rVV10 relaxation in a fixed cell, 9 runs (cell with vacuum): from 82 s (36 atoms, 12 k-points, 6 steps) to 9.8 min (90 atoms, 4 k-points, 13 steps) on 16 vCPUs (Intel Xeon), summing to 42 min.", "r²SCAN+rVV10 single point, 25 runs: from 16 s (18 atoms, 63 k-points) to 8.6 min (54 atoms, 52 k-points, cell with vacuum) on 16 vCPUs, summing to 71 min.", "r²SCAN+rVV10 single point with band energies, 5 runs: from 16 s (18 atoms, 60 k-points, bands at 1 k-point) to 20 min (144 atoms, 6 k-points, bands at 9 k-points, cell with vacuum) on 16 vCPUs (Intel Xeon), summing to 50 min.", "r²SCAN+rVV10 single point with band energies (18 atoms, 40 k-points, bands at 1 k-point): 59 s on 4 vCPUs (Intel Xeon).", "HSE06 single point (18 atoms, 24 k-points): 36 s on 32 vCPUs (Intel Xeon).", "HSE06 single point, 2 runs (36 atoms, 8 k-points, cell with vacuum): 2.8 to 9.5 min each on 16 vCPUs (Intel Xeon).", "Together these used 51 vCPU-hours.", "These runs were for 8 cuts of its faces together."]}}